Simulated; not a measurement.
{"formula": "Nb4ZnGaC2", "space_group": "P-6m2", "property": "plasma frequency and Fermi velocity", "method": {"name": "r²SCAN", "program": "The DFT code and BoltzTraP2 26.3.1", "known_error": "In our tests on 28 metals, its plasma frequencies missed the measured ones by 13% in the median and were mostly too high, most of all in the magnets Fe and FeSn, at 1.7 and 2.6 times the measured."}, "notes": ["BoltzTraP2 interpolated the bands from 966 irreducible k-points. The sums over the Fermi surface are at 300 K, without spin–orbit coupling. The plasma frequency is Drude's, unscreened. All electrons are taken to have one mean free path λ, which isn't calculated. Correlations that make electrons heavier are left out."], "structure": {"cell": {"a": 3.145, "c": 13.553}, "sites": [["Nb", "2g", 0, 0, 0.3399], ["Nb", "2h", "1/3", "2/3", 0.1622], ["Zn", "1a", 0, 0, 0], ["Ga", "1d", "1/3", "2/3", 0.5], ["C", "2i", "2/3", "1/3", 0.2493]], "relaxed_in": "r²SCAN", "starting_structure": "a calculated one, made by putting other elements into a structure from the Materials Project or the Crystallography Open Database and relaxing it with the learned potential PET-OMat"}, "values": {"plasma_frequency_eV": 3.3, "rms_fermi_velocity_1e5_m_per_s": 4.01, "resistivity_times_mean_free_path_1e-16_ohm_m2": 20.0, "lowest_plasma_frequency_eV": 1.8, "highest_plasma_frequency_eV": 3.83, "resistivity_times_mean_free_path_along_best_axis_1e-16_ohm_m2": 15.0, "resistivity_times_mean_free_path_along_worst_axis_1e-16_ohm_m2": 58.8}, "ground_state": {"method": "r²SCAN", "program": "dft", "energy_above_hull_meV_per_atom": 45, "magnetic_order": "none"}, "notes_on_the_results": {"notes": ["The plasma frequency is 3.83 eV in the ab plane and 1.80 along c, with a root mean square of 3.30. On their own k-mesh, these sums have 0.38 states per eV and atom at the Fermi level.", "The resistivity times λ is 15.0 × 10⁻¹⁶ Ω m² in the ab plane and 58.8 along c, with a harmonic mean of 20.0."]}, "run_times": {"this_property": ["r²SCAN single point with band energies, 2 runs (8 atoms, 441 k-points): 21 s (bands at 81 k-points) and 21 s (bands at 144 k-points) on 4 vCPUs (AMD EPYC).", "r²SCAN single point with band energies, 5 runs (8 atoms, 441 k-points): from 15 s (bands at 340 k-points) to 21 s (bands at 966 k-points) on 16 vCPUs (AMD EPYC), summing to 85 s.", "BoltzTraP2, band interpolation and Boltzmann transport, 4 runs (8 atoms, 6 bands): from 5 s (81 irreducible k-points) to 12 s (966 irreducible k-points) on 4 vCPUs (AMD EPYC), summing to 29 s.", "Together these used 27 vCPU-minutes."]}}